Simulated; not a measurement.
{"formula": "FeVO4", "space_group": "Pnc2", "property": "altermagnetism and spin splitting", "method": {"name": "r²SCAN+U (U = 2.5 eV on Fe and 1 eV on V)", "program": "dft", "known_error": "Its classing of a given order agreed with a second analysis for all 137 antiferromagnets in our tests, and r²SCAN overstated the largest splitting by 40% in the one metal that we set against photoemission (Yang et al., arXiv:2405.12575)."}, "notes": ["These values belong to the calculated collinear order, which may well not be the real one, and another order would have others.", "In the calculated order, spins are opposed in all of the Fe–Fe pairs at 3.58 Å and in none at 4.47 Å. The real crystal's pattern can be another.", "The remaining notes are on the crystal's structure and ground state.", "In our tests on oxides, the gap in r²SCAN with a U missed measured ones by 0.5 eV on average, and was about as often too wide as too narrow.", "r²SCAN+U can choose the wrong magnetic order, or give one to a crystal that really has none."], "caution": "Some of these results are doubtful; see the notes after them.", "values": {"is_altermagnet": true, "largest_spin_moment_within_a_sphere_μB": 3.96, "wave_type": "d", "mean_splitting_in_the_top_1_eV_of_filled_states_eV": 0.055, "mean_splitting_in_the_bottom_1_eV_of_empty_states_eV": 0.042, "largest_splitting_in_those_filled_states_eV": 0.348, "is_clearly_below_other_sorts_of_order": false, "best_other_order_less_best_altermagnet_meV_per_magnetic_atom": -0.2}, "measured": ["Measured on FeVO4 (P-1): ordered moment 4.51 μB (for Fe, the largest of three sites, along the ellipse's major axis, at 2 K, by neutron diffraction)."], "structure": {"cell": {"a": 4.815, "b": 4.469, "c": 5.604}, "sites": [["Fe", "2a", 0, 0, 0], ["V", "2b", 0.5, 0, 0.3571], ["O", "4c", 0.1881, 0.2143, 0.2801], ["O", "4c", 0.3429, 0.7465, 0.5428]], "relaxed_in": "r²SCAN+U (U = 2.5 eV on Fe and 1 eV on V)", "starting_structure": "a calculated one from the Open Quantum Materials Database"}, "ground_state": {"method": "r²SCAN+U", "program": "dft", "energy_above_hull_meV_per_atom": 33, "magnetic_order": "antiferromagnetic"}, "notes_on_the_results": {"notes": ["It is an altermagnet, of d-wave type. No translation or inversion takes one spin's atoms to the other's, but a glide reflection does. So the two spins' bands are split, with a sign that changes across two surfaces through Γ. Of the orders that were searched, the best that isn't an altermagnet lies within 0.5 meV per Fe of it, which is too close to rank. That compares the best order of each sort on the structure and k-points of the search's rougher runs, and so leaves out what each gains by relaxing. An order that alternates from cell to cell is no altermagnet. For each of the 7 distinct ways to double the cell, the one that is most like this order was also run, with no atom moved from this order's own relaxed structure. The lowest of those, which alternates across the (100) planes, lies within 0.5 meV per Fe of it, which is too close to rank. The energy that is given for the best other order counts the lowest of the doubled cells too.", "The splittings leave out spin–orbit coupling, and are between each band and the same band of the other spin at its k-point. A mean splitting is over a mesh of 1,009 k-points that is skewed to keep off the planes where symmetry allows no splitting. The largest splitting found in the top 1 eV of the filled states is 0.35 eV, between −0.45 and −0.10 eV from the valence top, at a point near k = (0.25, 0.21, 0.5). Bands are paired in order of energy, which understates a splitting where they cross. Here k is in the reciprocal axes of the conventional cell.", "The remaining notes are on the crystal's structure and ground state.", "Another structure of this formula, a measured one (COD 1525160) in space group P-1, lies 33 meV per atom below the crystal."]}, "run_times": {"this_property": ["r²SCAN+U single point with band energies (12 atoms, 300 k-points, bands at 504 k-points, spin-polarised): 34 s on 16 vCPUs (AMD EPYC).", "r²SCAN+U single point (12 atoms, 192 k-points, spin-polarised): 30 s on 4 vCPUs (AMD EPYC).", "r²SCAN+U single point, 7 runs (24 atoms, 96 k-points, spin-polarised): 13 to 22 s each on 16 vCPUs (AMD EPYC), summing to 2.1 min.", "Together these used 45 vCPU-minutes."]}}